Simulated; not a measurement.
{"formula": "KPb2YI8", "space_group": "P2/m", "property": "relaxed structure and formation energy", "method": {"name": "r²SCAN+rVV10", "program": "dft"}, "notes": ["A learned potential took the relaxation's first steps, and DFT finished it. No distortion of lower symmetry was looked for, except any that an order of spins or orbitals brings, so the crystal may be unstable against one.", "The values with spin–orbit coupling rest on a further run, with no atom moved. All the others leave it out. In our tests on four compounds of Pb, formation energies lay 0.12 eV per atom below measured enthalpies on average without the coupling, and 0.03 below with it.", "The hull is built from a list of measured and predicted phases of these elements, in the same method. Most of those were relaxed by a learned potential and then loosely by DFT, which in a few left the potential's cell as it was.", "In our tests the cohesive energies of 22 transition metals missed by 0.4 eV per atom on average, and a compound carries its elements' errors in proportion.", "Without spin–orbit coupling, which lowers free atoms of Tl, Pb, Bi and Po, the cohesive energy is too high.", "A label such as I1 counts that element's sites, in the structure's order.", "The formation energy is relative to bcc K, fcc Pb, hcp Y (ferromagnetic in r²SCAN+rVV10, unlike the real metal; the moments lower that metal by about 40 meV per Y atom) and solid I₂.", "Our list of phases has no other structure of this formula, so none was compared.", "The gap of a halide in r²SCAN+rVV10 is typically 25 to 35% too narrow, by our tests.", "With spin–orbit coupling a gap in r²SCAN+rVV10 is usually too narrow, so it needn't be nearer the real one than the gap without."], "values": {"formation_energy_eV_per_atom": -1.138, "energy_above_hull_meV_per_atom": 55, "cohesive_energy_eV_per_atom": 3.06, "band_gap_eV": 2.76, "gap_is_direct": true, "least_direct_gap_eV": 2.76, "density_g_per_cm3": 4.92, "volume_Å3_per_atom": 43.83, "magnetic_order": "none", "formation_energy_with_spin_orbit_eV_per_atom": -1.086, "band_gap_with_spin_orbit_eV": 2.17, "least_direct_gap_with_spin_orbit_eV": 2.2, "dimensions_of_bonding": 3, "is_polar": false, "nearest_neighbours_Å": {"Y–I": 3.02, "Pb–I": 3.14, "K–I": 3.38}, "neighbours": {"K": "6 I at 3.38 Å [KI₆ octahedron, angles 79 to 101°]", "Pb": "6 I (2 at 3.14, 2 at 3.23 and 2 at 3.35 Å) [PbI₆ octahedron, angles 82 to 95°]", "Y": "6 I (4 at 3.02 and 2 at 3.06 Å) [YI₆ octahedron]", "I1": "2 Pb at 3.14 Å and 1 K at 3.38 Å", "I2": "1 Y at 3.06 Å and 2 Pb at 3.35 Å", "I3": "1 Y at 3.02 Å, 1 Pb at 3.23 Å and 1 K at 3.38 Å"}, "lowest_mixture_of_other_formulas": [{"formula": "PbI2", "space_group": "P6_3mc", "share_of_atoms": 0.5, "formation_energy_eV_per_atom": -0.732, "structure_is_from": "the Materials Project"}, {"formula": "K2YI5", "space_group": "Pnma", "share_of_atoms": 0.333, "formation_energy_eV_per_atom": -1.67, "structure_is_by_analogy": true}, {"formula": "YI3", "space_group": "R-3", "share_of_atoms": 0.167, "formation_energy_eV_per_atom": -1.624, "structure_is_from": "the Materials Project"}], "energy_above_that_mixture_meV_per_atom": 55}, "structure": {"cell": {"a": 7.201, "b": 9.476, "c": 7.709, "beta": 90.81}, "sites": [["K", "1a", 0, 0, 0], ["Pb", "2l", 0.5, 0.25, 0.5], ["Y", "1b", 0, 0.5, 0], ["I", "2m", 0.256, 0, 0.6356], ["I", "2n", 0.228, 0.5, 0.6675], ["I", "4o", 0.2543, 0.2756, 0.1475]], "relaxed_in": "r²SCAN+rVV10", "before_relaxation": {"source": "a calculated one from the Alexandria database", "space_group": "P2/m", "cell": {"a": 7.358, "b": 9.727, "c": 7.796, "beta": 91.01}, "sites": [["K", "1a", 0, 0, 0], ["Pb", "2l", 0.5, 0.2506, 0.5], ["Y", "1b", 0, 0.5, 0], ["I", "2m", 0.2679, 0, 0.6375], ["I", "2n", 0.2351, 0.5, 0.674], ["I", "4o", 0.2445, 0.2788, 0.1532]]}}, "notes_on_the_results": {"notes": ["Through its 6 I, Pb shares edges with 2 Pb, and corners with 4 Y. Through its 6 I, Y shares corners with 8 Pb. That count leaves out K.", "No moments survive from a start with parallel spins.", "The band gap is direct, at a point near k = (0.5, 0.39, 0). Here k is in the reciprocal axes of the conventional cell."], "on_the_method": {"known_error": "On compounds with a large volume per atom in our tests, it missed measured formation enthalpies by 0.06 eV per atom and volumes by 1.7% on average. Its competing phases and elements may have used any of our builds. Put on one zero, their energies agreed within 0.13 meV per atom in nine of ten, but about one magnetic run in fifty ended in another state."}}, "run_times": {"relaxation_and_ground_state": ["The learned potential PET-MAD, first guess at the structure, which DFT may not use (12 atoms): 13 s on 4 vCPUs (AMD EPYC).", "r²SCAN+rVV10 single point, 2 runs (12 atoms): 13 s (16 k-points) and 41 s (24 k-points, spin-polarised) on 4 vCPUs (Intel Xeon).", "r²SCAN+rVV10 relaxation, 2 runs (12 atoms): 11 s (72 k-points, 2 steps) and 16 s (24 k-points, 7 steps) on 16 vCPUs (Intel Xeon).", "r²SCAN+rVV10 single point with band energies, 2 runs (12 atoms, 24 k-points): 15 s (bands at 16 k-points) and 28 s (bands at 57 k-points) on 16 vCPUs.", "r²SCAN+rVV10 single point with band energies (12 atoms, 24 k-points, bands at 9 k-points): 22 s on 4 vCPUs (Intel Xeon).", "r²SCAN+rVV10+SOC single point with band energies, 2 runs (12 atoms, 16 k-points): 28 s (bands at 13 k-points) and 32 s (with a search for the band edges over many further k-points) on 16 vCPUs (Intel Xeon).", "Together these used 41 vCPU-minutes."]}}